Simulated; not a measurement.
{"material": "amorphous SiO₂/largely crystalline HfO₂ with an oxide layer of 75% Th and 25% Al", "family": "dipole layers between amorphous silica and largely crystalline hafnia", "design": {"dopant": "Th", "codopant": "Al", "share": 25}, "added_cations_1e14_per_cm2": {"Al": 1.81, "Th": 5.44}, "method": "Learned potentials made this structure. NEP89 quenched the two films, and PET-MAD relaxed them, and then, with every mass set to 25 u, melted the middle of the stack at 5000 K, held it at 3200 K for 4.5 ps, cooled it to 1400 K in 9 ps and then to 100 K, and relaxed it. r²SCAN at 500 eV (PAW, Γ point, dipole correction) then relaxed it for up to 12 steps, towards 0.12 eV/Å. Atoms tagged 0 stayed where the potentials put them, and those tagged 2 moved as one body. The undoped stacks' and crystalline oxides' values were calculated beforehand in the DFT code, with the same PAW files. A threshold shift is the vacuum step of a blank, which is the same stack with a layer of HfO₂, less this stack's.", "check_against_measurements": "This method missed its check: for six elements, differences between mean shifts were 0.32 V off, where 0.25 was allowed and predicting no change gives 0.44. That supports a large change's direction, and not its size. The other quantities are unchecked. Measured with Al alone, in other stacks: +40 mV for each 10¹⁴/cm² (Suarez-Segovia et al., IEEE Electron Device Letters), and +0.12 V for 0.56 nm of its oxide (Zheng et al., IEEE Transactions on Electron Devices, 2022). No measured shift was compared for Th.", "limits": "There is no silicon channel, gate metal or fixed charge, and the layer was put at the interface by hand. The potentials have no explicit long-range electrostatics. PET-MAD's energies favour large dipoles more than r²SCAN's do, so it probably exaggerates differences between layers. The slab's free faces can set its gap. The melt's height is fixed by an assumed volume for each oxide, which the added thickness mostly repeats.", "note": "This is one small glass. Its step scatters from glass to glass by 0.6 to 1.2 V, depending on the layer, so only the mean of many is a prediction. A state's shares are as the DFT code divides it among the atoms, and another division would give other shares.", "zero_of_the_shifts": "The blank only adds HfO₂ to HfO₂, which should shift nothing, yet its vacuum step lies 0.26 ± 0.05 V from that of the stack with no layer, for an unknown cause. So the zero of these shifts is unsure by about that much, and those from the blank were mostly more negative than the measured ones. This layer's mean shift is negative from the blank and positive from the stack with no layer, so the calculation doesn't show which way it moves a threshold.", "threshold_shift_of_all_cells_V": {"mean": -0.252, "standard_error": 0.064, "cells": 127, "mean_from_the_stack_with_no_layer": 0.019}, "r2SCAN": {"vacuum_step_hafnia_less_silica_eV": -1.395, "slab_gap_eV": 4.138, "highest_filled_state_shares": {"O": 0.95, "Si": 0.02, "Hf": 0.01, "Al": 0.0, "Th": 0.01}, "lowest_empty_state_shares": {"O": 0.4, "Si": 0.0, "Hf": 0.5, "Al": 0.0, "Th": 0.1}, "threshold_shift_V": -0.227, "largest_force_left_eV_per_angstrom": 0.085, "dopants": {"Al": {"effective_coordination_number": 3.93, "oxygen_bond_angstrom": 1.767, "share_of_its_oxygens_on_Si": 0.43, "share_of_its_oxygens_on_Hf": 0.57}, "Th": {"effective_coordination_number": 5.86, "oxygen_bond_angstrom": 2.368, "share_of_its_oxygens_on_Si": 0.28, "share_of_its_oxygens_on_Hf": 0.78}}, "Si_O_Si_bridges": 41, "oxygens_on_one_Si": 14, "O_O_bonds": 0}, "structure_from_the_learned_potentials": {"cell_angstrom": [10.5, 10.5, 29.0], "elements": "O Si O Si O O O Si Si Si Si O O O O O O O Si O O O O O O O O Si Si O O O Si Si Si Si O O O O O Si O Si Si O O Si O O O Si Si Si O O Si O O O O O O O O O O Si Si O O Si O O O O Hf O Hf O Hf O O O O O O O Hf O O O O Hf O Hf Hf Hf Hf Hf O O O O O O O O Hf Hf O O O O O O O O Hf Hf O O Hf O Hf O O Hf O Hf O Hf O O Hf O Hf O Hf Hf O Hf O O Al Th Th Th O O O Th Th Th O O O O Al O O O O O O O O", "tags": "11100011011101111000110011011101001011001111000111100000000100000100000112211211111112122112122122112222121111211122211212222222211211212212112211111111111111111111111", "positions_angstrom": [[9.152, 8.017, 13.66], [5.622, 3.46, 15.65], [7.056, 2.236, 10.012], [8.991, 2.382, 6.214], [5.299, 9.043, 7.114], [9.316, 6.219, 5.128], [3.58, 8.785, 16.297], [9.827, 2.91, 12.476], [4.609, 7.704, 7.697], [0.425, 4.79, 10.312], [6.894, 2.535, 11.594], [10.159, 3.494, 10.978], [9.418, 9.768, 7.476], [5.315, 6.576, 16.044], [7.316, 5.478, 9.889], [3.105, 7.11, 11.156], [4.201, 5.24, 9.489], [3.86, 3.095, 8.002], [1.38, 1.75, 6.574], [6.755, 5.609, 5.121], [3.443, 0.745, 17.345], [4.741, 7.766, 9.28], [10.026, 8.776, 5.128], [5.055, 3.831, 5.862], [6.4, 4.037, 11.802], [9.1, 0.71, 9.654], [8.08, 2.36, 7.568], [4.365, 6.61, 10.351], [9.201, 9.623, 13.558], [0.467, 1.812, 12.828], [10.437, 7.407, 7.326], [8.297, 2.246, 12.355], [5.292, 5.45, 5.795], [2.692, 6.386, 6.146], [2.622, 0.931, 9.32], [8.342, 5.941, 8.754], [1.748, 8.526, 12.999], [9.841, 5.551, 9.35], [0.071, 2.704, 6.487], [8.96, 0.892, 5.51], [1.774, 4.312, 9.486], [3.901, 2.065, 11.846], [9.912, 10.031, 12.018], [10.24, 10.291, 10.391], [9.948, 10.167, 5.978], [8.339, 5.241, 7.314], [8.464, 3.611, 5.296], [7.764, 1.362, 8.859], [3.996, 3.46, 15.156], [1.361, 0.263, 10.314], [5.531, 1.716, 12.121], [4.161, 2.634, 6.48], [5.199, 0.071, 7.629], [8.218, 5.172, 5.694], [0.951, 0.298, 5.975], [2.693, 2.35, 5.808], [10.4, 7.28, 5.695], [2.547, 5.174, 7.239], [3.906, 0.121, 8.607], [10.256, 8.814, 9.726], [8.208, 7.57, 8.595], [5.4, 6.366, 7.162], [3.919, 6.022, 5.111], [6.625, 0.3, 8.336], [1.715, 1.569, 8.137], [3.377, 1.962, 10.318], [4.995, 1.237, 6.502], [9.597, 8.398, 8.326], [3.162, 4.442, 8.566], [3.12, 7.67, 7.04], [1.366, 6.71, 5.294], [6.867, 5.54, 11.461], [1.547, 4.698, 14.808], [1.79, 9.723, 23.884], [1.791, 6.225, 23.889], [8.966, 2.399, 15.952], [1.171, 4.31, 19.422], [1.788, 2.723, 23.885], [4.77, 9.633, 17.855], [9.458, 5.709, 15.629], [3.224, 2.697, 17.15], [3.092, 8.95, 18.877], [7.825, 10.291, 14.059], [6.121, 6.141, 20.132], [0.272, 2.681, 20.166], [4.195, 4.475, 21.875], [5.725, 9.698, 20.215], [9.444, 4.481, 21.874], [2.941, 7.974, 23.46], [10.409, 4.737, 17.902], [9.857, 4.015, 13.668], [9.448, 7.973, 21.876], [5.935, 7.934, 18.299], [2.937, 0.974, 23.457], [6.716, 0.976, 22.072], [3.211, 6.88, 15.901], [0.355, 9.723, 22.355], [5.606, 6.225, 22.359], [1.596, 8.114, 19.74], [9.518, 6.736, 17.537], [9.441, 0.98, 21.872], [1.47, 4.475, 22.07], [9.481, 9.727, 23.823], [9.479, 2.728, 23.825], [8.336, 2.086, 19.147], [9.483, 6.225, 23.831], [5.946, 9.709, 16.069], [3.278, 6.185, 13.854], [5.39, 5.915, 17.933], [10.362, 3.789, 15.766], [6.72, 4.476, 22.069], [2.827, 3.524, 18.872], [2.466, 0.238, 14.811], [0.562, 9.74, 20.256], [4.191, 0.975, 21.875], [7.042, 6.225, 23.888], [4.232, 9.726, 23.833], [6.063, 1.904, 15.449], [1.442, 0.085, 13.091], [8.187, 0.976, 23.457], [1.372, 2.669, 16.555], [4.232, 6.222, 23.828], [8.191, 7.974, 23.459], [1.475, 7.974, 22.069], [2.937, 4.473, 23.459], [7.039, 2.727, 23.886], [6.722, 7.974, 22.071], [5.602, 2.726, 22.359], [7.041, 9.724, 23.886], [6.739, 0.985, 19.831], [10.147, 0.308, 17.67], [5.603, 9.724, 22.36], [1.037, 6.176, 20.212], [8.659, 6.84, 19.368], [0.352, 2.725, 22.356], [8.329, 7.901, 16.517], [8.189, 4.476, 23.458], [1.466, 0.974, 22.068], [9.872, 0.783, 19.562], [0.354, 6.226, 22.359], [6.099, 2.847, 20.264], [7.16, 8.078, 19.885], [4.197, 7.98, 21.878], [4.229, 2.724, 23.827], [3.299, 7.662, 12.765], [0.387, 6.453, 13.606], [7.366, 6.595, 14.837], [7.897, 0.596, 16.303], [7.811, 6.074, 12.635], [6.117, 0.707, 18.023], [7.334, 5.215, 17.819], [4.815, 10.473, 14.366], [1.401, 9.768, 16.529], [7.782, 4.388, 19.777], [0.744, 5.728, 11.601], [5.175, 3.79, 17.228], [0.522, 7.983, 18.07], [6.579, 4.499, 14.926], [3.05, 4.366, 13.925], [5.533, 6.459, 11.46], [3.309, 0.71, 12.524], [1.318, 7.547, 15.588], [3.35, 6.061, 17.689], [3.403, 3.433, 12.507], [10.407, 10.146, 14.568], [8.249, 9.965, 19.73], [4.612, 8.596, 13.436]]}, "structure_after_r2SCAN": {"cell_angstrom": [10.5, 10.5, 29.0], "elements": "O Si O Si O O O Si Si Si Si O O O O O O O Si O O O O O O O O Si Si O O O Si Si Si Si O O O O O Si O Si Si O O Si O O O Si Si Si O O Si O O O O O O O O O O Si Si O O Si O O O O Hf O Hf O Hf O O O O O O O Hf O O O O Hf O Hf Hf Hf Hf Hf O O O O O O O O Hf Hf O O O O O O O O Hf Hf O O Hf O Hf O O Hf O Hf O Hf O O Hf O Hf O Hf Hf O Hf O O Al Th Th Th O O O Th Th Th O O O O Al O O O O O O O O", "tags": "11100011011101111000110011011101001011001111000111100000000100000100000112211211111112122112122122112222121111211122211212222222211211212212112211111111111111111111111", "positions_angstrom": [[9.104, 8.089, 13.521], [5.624, 3.535, 15.47], [7.049, 2.25, 9.989], [8.991, 2.382, 6.214], [5.299, 9.043, 7.114], [9.316, 6.219, 5.128], [3.602, 8.858, 16.051], [9.809, 2.963, 12.399], [4.609, 7.704, 7.697], [0.427, 4.787, 10.258], [6.889, 2.562, 11.565], [10.113, 3.508, 10.887], [9.418, 9.768, 7.476], [5.272, 6.622, 15.864], [7.292, 5.465, 9.851], [3.086, 7.155, 11.032], [4.208, 5.24, 9.475], [3.86, 3.095, 8.002], [1.38, 1.75, 6.574], [6.755, 5.609, 5.121], [3.482, 0.815, 17.129], [4.809, 7.767, 9.268], [10.026, 8.776, 5.128], [5.055, 3.831, 5.862], [6.396, 4.058, 11.779], [9.106, 0.729, 9.603], [8.08, 2.36, 7.568], [4.379, 6.617, 10.32], [9.174, 9.689, 13.436], [0.458, 1.882, 12.748], [10.437, 7.407, 7.326], [8.292, 2.278, 12.32], [5.292, 5.45, 5.795], [2.692, 6.386, 6.146], [2.635, 0.945, 9.303], [8.342, 5.941, 8.754], [1.721, 8.603, 12.853], [9.846, 5.584, 9.33], [0.071, 2.704, 6.487], [8.96, 0.892, 5.51], [1.766, 4.284, 9.449], [3.901, 2.125, 11.77], [9.892, 10.105, 11.935], [10.25, 10.324, 10.327], [9.948, 10.167, 5.978], [8.339, 5.241, 7.314], [8.464, 3.611, 5.296], [7.757, 1.37, 8.846], [3.985, 3.574, 15.016], [1.373, 0.287, 10.297], [5.518, 1.751, 12.069], [4.161, 2.634, 6.48], [5.199, 0.071, 7.629], [8.218, 5.172, 5.694], [0.951, 0.298, 5.975], [2.693, 2.35, 5.808], [10.4, 7.28, 5.695], [2.547, 5.174, 7.239], [3.906, 0.121, 8.607], [10.282, 8.828, 9.707], [8.208, 7.57, 8.595], [5.4, 6.366, 7.162], [3.919, 6.022, 5.111], [6.625, 0.3, 8.336], [1.715, 1.569, 8.137], [3.388, 2.016, 10.246], [4.995, 1.237, 6.502], [9.597, 8.398, 8.326], [3.162, 4.442, 8.566], [3.12, 7.67, 7.04], [1.366, 6.71, 5.294], [6.868, 5.553, 11.423], [1.544, 4.808, 14.69], [1.76, 9.764, 23.61], [1.761, 6.266, 23.615], [8.959, 2.505, 15.801], [1.187, 4.34, 19.182], [1.758, 2.763, 23.611], [4.782, 9.688, 17.629], [9.434, 5.814, 15.461], [3.25, 2.761, 16.971], [3.024, 9.027, 18.578], [7.791, 10.364, 13.885], [6.075, 6.171, 19.873], [0.277, 2.712, 19.908], [4.165, 4.516, 21.601], [5.7, 9.754, 19.95], [9.415, 4.521, 21.6], [2.911, 8.014, 23.186], [10.325, 4.776, 17.739], [9.861, 4.088, 13.56], [9.418, 8.014, 21.602], [5.908, 7.977, 18.078], [2.907, 1.014, 23.184], [6.686, 1.016, 21.798], [3.199, 6.948, 15.707], [0.325, 9.764, 22.081], [5.576, 6.265, 22.086], [1.597, 8.144, 19.511], [9.489, 6.805, 17.347], [9.412, 1.02, 21.598], [1.44, 4.516, 21.796], [9.451, 9.768, 23.549], [9.449, 2.768, 23.551], [8.332, 2.132, 18.892], [9.453, 6.266, 23.557], [5.98, 9.738, 15.874], [3.26, 6.272, 13.688], [5.337, 5.96, 17.76], [10.346, 3.875, 15.649], [6.69, 4.517, 21.795], [2.877, 3.58, 18.707], [2.426, 0.341, 14.681], [0.565, 9.792, 19.996], [4.161, 1.015, 21.601], [7.012, 6.265, 23.614], [4.202, 9.766, 23.559], [6.038, 1.973, 15.257], [1.42, 0.155, 12.973], [8.157, 1.016, 23.183], [1.377, 2.782, 16.454], [4.202, 6.263, 23.554], [8.161, 8.015, 23.185], [1.445, 8.015, 21.795], [2.908, 4.513, 23.185], [7.009, 2.768, 23.612], [6.692, 8.014, 21.797], [5.572, 2.767, 22.085], [7.011, 9.764, 23.612], [6.736, 1.036, 19.578], [10.105, 0.356, 17.437], [5.573, 9.764, 22.086], [1.032, 6.206, 19.962], [8.636, 6.853, 19.203], [0.322, 2.766, 22.082], [8.332, 8.029, 16.39], [8.159, 4.516, 23.184], [1.436, 1.015, 21.794], [9.864, 0.827, 19.317], [0.324, 6.266, 22.085], [6.102, 2.892, 20.004], [7.153, 8.13, 19.63], [4.167, 8.021, 21.604], [4.199, 2.765, 23.553], [3.272, 7.759, 12.619], [0.339, 6.528, 13.479], [7.304, 6.704, 14.718], [7.92, 0.658, 16.111], [7.863, 6.109, 12.536], [6.129, 0.766, 17.779], [7.339, 5.348, 17.556], [4.771, 10.538, 14.24], [1.405, 9.805, 16.382], [7.789, 4.424, 19.475], [0.8, 5.706, 11.533], [5.212, 3.859, 17.063], [0.481, 8.045, 17.892], [6.564, 4.581, 14.742], [3.027, 4.46, 13.783], [5.524, 6.458, 11.448], [3.286, 0.771, 12.416], [1.311, 7.63, 15.441], [3.308, 6.123, 17.504], [3.401, 3.502, 12.394], [10.357, 10.197, 14.466], [8.235, 10.002, 19.491], [4.612, 8.667, 13.248]]}, "run_times": ["melt and quench of 2 cells with the learned potential PET-MAD, 64 runs (167 atoms): 3,600 to 5,682 s each on 4 vCPUs (AMD EPYC).", "r²SCAN relaxation, 127 runs (167 atoms): 162 to 1,112 s each on 16 vCPUs (AMD EPYC, Intel Xeon).", "HSE06 single point, 4 runs (167 atoms): 688 to 862 s each on 16 vCPUs (AMD EPYC, Intel Xeon)."]}